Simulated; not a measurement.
{"formula": "Ba2PN3", "space_group": "Cmce", "property": "spin–orbit splittings at the band edges", "method": {"name": "r²SCAN with spin–orbit coupling", "program": "dft", "known_error": "In our tests on 11 semiconductors with no atom heavier than tellurium, r²SCAN's split-off energies were typically 5% under the measured ones (in Carrier and Wei, arXiv:cond-mat/0403409), while its gaps are usually too narrow, and its spin splittings have had only one test against measurement (Sakano et al., arXiv:1205.3005)."}, "notes": ["The bands, and so the gap, were made self-consistent with spin–orbit coupling, with no atom moved.", "The crystal has an inversion, which with time reversal keeps every level twofold, so no band's spins are split.", "Coordinates of k are in the reciprocal axes of the conventional cell.", "The remaining notes are on the crystal's structure and ground state.", "The gap in r²SCAN is typically 20 to 30% too narrow, by our tests."], "caution": "The crystal's structure or ground state is in some doubt; see the notes after the results.", "structure": {"cell": {"a": 5.513, "b": 11.546, "c": 12.626}, "sites": [["Ba", "8f", 0, 0.0529, 0.1425], ["Ba", "8f", 0, 0.1411, 0.5755], ["P", "8f", 0, 0.2406, 0.3265], ["N", "8e", 0.25, 0.2775, 0.25], ["N", "8f", 0, 0.1016, 0.3509], ["N", "8f", 0, 0.1753, 0.9293]], "relaxed_in": "r²SCAN", "starting_structure": "a calculated one from the Alexandria database"}, "values": {"r²SCAN_gap_without_the_coupling_eV": 1.79, "r²SCAN_gap_with_the_coupling_eV": 1.79, "valence_top_at": "near k = (0, 0.17, 0)", "conduction_bottom_at": "near k = (0, 0.25, 0)", "valence_spin_splitting_meV": 0, "valence_spin_splitting_coefficient_α_eV_Å": 0, "conduction_spin_splitting_meV": 0, "conduction_spin_splitting_coefficient_α_eV_Å": 0}, "ground_state": {"method": "r²SCAN", "program": "dft", "energy_above_hull_meV_per_atom": 41, "magnetic_order": "none"}, "notes_on_the_results": {"notes": ["Without the coupling, neither edge is a threefold level that lies clear of the other bands, so no split-off energy is given.", "The remaining notes are on the crystal's structure and ground state.", "The crystal lies 41 meV per atom above another structure of this formula, one built by analogy with a form of Sr₂CrN₃, in space group P-1."]}, "run_times": {"this_property": ["r²SCAN+SOC single point with band energies (24 atoms, 24 k-points, with a search for the band edges over many further k-points): 28 s on 16 vCPUs (AMD EPYC)."]}}